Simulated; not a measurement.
{"formula": "Rb6VCl8", "space_group": "Fm-3m", "property": "refractive index and optical absorption", "method": {"name": "r²SCAN+U+rVV10 by independent particles, moved to HSE06's gap, without excitons, local fields, phonons or spin–orbit coupling", "program": "dft", "known_error": "We have no test on magnets, and in our tests on 54 other crystals with direct gaps over 1.2 eV, it missed the refractive index measured below the gap by 3% on average."}, "notes": ["In a magnet one shift for all transitions is crude, and those within an ion's own shell, which colour many such crystals, are missing.", "The onsets share the error of HSE06's gap. In our tests on 44 magnetic insulators of 3d metals, HSE06 missed the measured gap, mostly an edge of absorption, by 0.7 eV on average, and was usually too wide.", "The remaining notes are on the crystal's structure and ground state.", "In our tests on five chlorides and bromides, the gap in r²SCAN with a U was up to 1.5 eV too narrow.", "r²SCAN+U+rVV10 can choose the wrong magnetic order, or give one to a crystal that really has none."], "caution": "The crystal's structure or ground state is in some doubt; see the notes after the results.", "structure": {"cell": {"a": 12.825}, "sites": [["Rb", "24d", 0, 0.25, 0.25], ["V", "4a", 0, 0, 0], ["Cl", "8c", 0.25, 0.25, 0.25], ["Cl", "24e", 0.1997, 0, 0]], "relaxed_in": "r²SCAN+U+rVV10 (U = 1 eV on V)", "starting_structure": "a guess, made by putting other elements into another crystal's structure, and relaxing or resizing it with learned potentials"}, "values": {"refractive_index_at_long_wavelengths": 1.55, "electronic_permittivity": 2.4, "refractive_index_at_589_nm": 1.57, "abbe_number": 47, "onset_of_direct_absorption_at_1_per_μm_eV": 5.61, "onset_above_band_gap_eV": 2.07, "onset_of_direct_absorption_at_10_per_μm_eV": 6.48, "direct_absorption_at_589_nm_per_μm": 0, "efficiency_of_an_ideal_solar_cell_0.5_μm_thick_by_direct_absorption_percent": 0.0}, "ground_state": {"method": "r²SCAN+U+rVV10", "program": "dft", "energy_above_hull_meV_per_atom": 42, "magnetic_order": "ferromagnetic", "kind_of_order_is_decided_in_this_method": false}, "notes_on_the_results": {"notes": ["Every transition is moved up by 0.80 eV, which makes the least direct gap 3.60 eV, as in HSE06. The band gap in HSE06 is 3.54 eV, and without phonons nothing is absorbed between the two.", "The transition across r²SCAN+U+rVV10's least direct gap, at Γ, is forbidden or nearly so: its Kane energy 2|p|²/m is under 0.01 eV. The first transition at that point whose mean Kane energy is 1 eV or more lies 2.45 eV higher.", "Direct absorption that is under 1 per μm, but can still matter in a thick piece, begins at the least direct gap of 3.60 eV.", "Up to 11 eV, the mean ε₂, smoothed by 0.1 eV, has peaks of 0.91 at 6.9 eV, 2.1 at 8.0 eV and 2.9 at 9.5 eV.", "The remaining notes are on the crystal's structure and ground state.", "The magnetic order is undecided, since the lowest states are too close to rank with confidence. The spins lie 9.1 Å or more apart and hardly couple, so they would be paramagnetic at all but the lowest temperatures."]}, "run_times": {"this_property": ["HSE06 single point with band energies (15 atoms, 16 k-points, bands at 2 k-points, spin-polarised): 50 s on 16 vCPUs (Intel Xeon).", "r²SCAN+U+rVV10 single point with independent-particle optics (15 atoms, 4×4×4 k-mesh, 158 bands, k·p interpolation between the k-points, spin-polarised): 3.5 min on 4 vCPUs (Intel Xeon).", "r²SCAN+U+rVV10 single point with independent-particle optics (15 atoms, 4×4×4 k-mesh, 1 k-point for the optics, 42 empty bands, spin-polarised): 3.0 min on 4 vCPUs (Intel Xeon).", "Together these used 39 vCPU-minutes."]}}